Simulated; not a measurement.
{"formula": "C18H17N3O", "space_group": "P2_1", "property": "band gap", "method": {"name": "HSE06, without phonons or spin–orbit coupling, but for the values that name the coupling", "program": "dft", "known_error": ""}, "notes": ["HSE06's band edges were sought on its k-mesh, at points where the ground state's bands lie at or near their edges, and where its own levels pointed to a narrower gap. So a place that symmetry doesn't fix is usually taken from those bands, and is only rough.", "Coordinates of k are in the reciprocal axes of the conventional cell."], "values": {"band_gap_eV": 3.71, "gap_type": "indirect, but nearly direct", "valence_top_at": "zone-boundary point k = (0, 0, 0.5)", "conduction_bottom_at": "near k = (0.5, 0.26, −0.5)", "least_direct_gap_eV": 3.73, "least_direct_gap_at": "near k = (0.39, 0.11, −0.28)", "band_gap_with_spin_orbit_eV": 3.71}, "structure": {"cell": {"a": 7.765, "b": 6.849, "c": 13.663, "beta": 103.23}, "sites": [["C", "2a", 0.0242, 0.0077, 0.3232], ["C", "2a", 0.0767, 0.1821, 0.5813], ["C", "2a", 0.09, 0.6897, 0.3975], ["C", "2a", 0.1428, 0.5, 0.656], ["C", "2a", 0.1413, 0.8524, 0.3496], ["C", "2a", 0.1725, 0.6351, 0.1685], ["C", "2a", 0.1934, 0.3376, 0.6081], ["C", "2a", 0.1994, 0.7495, 0.9006], ["C", "2a", 0.2024, 0.5833, 0.0651], ["C", "2a", 0.229, 0.9088, 0.8437], ["C", "2a", 0.2362, 0.7582, 0.0053], ["C", "2a", 0.2992, 0.081, 0.8914], ["C", "2a", 0.3074, 0.9323, 0.053], ["C", "2a", 0.3215, 0.8501, 0.326], ["C", "2a", 0.3257, 0.7613, 0.2225], ["C", "2a", 0.3396, 0.0917, 0.9952], ["C", "2a", 0.3419, 0.9409, 0.1616], ["C", "2a", 0.4414, 0.1768, 0.3906], ["H", "2a", 0.0655, 0.1365, 0.2883], ["H", "2a", 0.0483, 0.7151, 0.1609], ["H", "2a", 0.0905, 0.4999, 0.0218], ["H", "2a", 0.1145, 0.0575, 0.5419], ["H", "2a", 0.1454, 0.6155, 0.8635], ["H", "2a", 0.1827, 0.5701, 0.4198], ["H", "2a", 0.1617, 0.5023, 0.2111], ["H", "2a", 0.1947, 0.9016, 0.7622], ["H", "2a", 0.2329, 0.6223, 0.6751], ["H", "2a", 0.3201, 0.3339, 0.5879], ["H", "2a", 0.318, 0.4868, 0.0756], ["H", "2a", 0.3197, 0.2069, 0.8472], ["H", "2a", 0.3975, 0.2226, 0.0334], ["H", "2a", 0.4119, 0.7745, 0.387], ["H", "2a", 0.4492, 0.6782, 0.2296], ["H", "2a", 0.4656, 0.9517, 0.5776], ["H", "2a", 0.4982, 0.3806, 0.2941], ["O", "2a", 0.4364, 0.1294, 0.4774], ["N", "2a", 0.3832, 0.0965, 0.2152], ["N", "2a", 0.3909, 0.0463, 0.3136], ["N", "2a", 0.4965, 0.3526, 0.3661]], "relaxed_in": "r²SCAN+rVV10", "starting_structure": "a measured one from the Crystallography Open Database"}, "ground_state": {"method": "r²SCAN+rVV10", "program": "dft", "energy_above_hull_meV_per_atom": 168, "band_gap_eV": 2.9, "magnetic_order": "none"}, "notes_on_the_results": {"notes": ["Spin–orbit coupling doesn't change the gap in r²SCAN on this structure, and so is taken not to change HSE06's."]}, "run_times": {"this_property": ["HSE06 single point with band energies (78 atoms, 18 k-points, bands at 8 k-points): 2.0 min on 32 vCPUs (Intel Xeon).", "r²SCAN single point, 2 runs (78 atoms): 20 s (18 k-points) and 52 s (60 k-points) on 16 vCPUs (Intel Xeon).", "r²SCAN single point with band energies, 2 runs (78 atoms, 18 k-points): 20 s (bands at 40 k-points) and 65 s (bands at 61 k-points) on 16 vCPUs.", "r²SCAN+SOC single point with band energies (78 atoms, 18 k-points, with a search for the band edges over many further k-points): 6.4 min on 16 vCPUs (Intel Xeon).", "Together these used 3.5 vCPU-hours.", "Of these, the runs added for a study of the band edges with spin–orbit coupling (methods run: r²SCAN, r²SCAN+SOC) used 2.4 vCPU-hours.", "A calculation may also rest on runs that weren't added for it."]}}